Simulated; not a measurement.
{"formula": "Ba2UO2(PO4)2", "space_group": "C2/m", "property": "spin–orbit splittings at the band edges", "method": {"name": "r²SCAN with spin–orbit coupling", "program": "dft", "known_error": "In our tests on 11 semiconductors with no atom heavier than tellurium, r²SCAN's split-off energies were typically 5% under the measured ones (in Carrier and Wei, arXiv:cond-mat/0403409), while its gaps are usually too narrow, and its spin splittings have had only one test against measurement (Sakano et al., arXiv:1205.3005)."}, "notes": ["The bands, and so the gap, were made self-consistent with spin–orbit coupling, with no atom moved.", "The crystal has an inversion, which with time reversal keeps every level twofold, so no band's spins are split.", "Coordinates of k are in the reciprocal axes of the conventional cell.", "The remaining notes are on the crystal's structure and ground state.", "A real form can lie above another if it is made at high pressure or temperature. DFT can also misrank two forms, as r²SCAN puts rutile above anatase, and hcp Co above bcc.", "Where empty 5f levels set the gap, that in r²SCAN can be far narrower than a hybrid functional's, and we haven't tested it against measurement.", "With spin–orbit coupling a gap in r²SCAN is usually too narrow, so it needn't be nearer the real one than the gap without."], "caution": "The crystal's structure or ground state is in some doubt; see the notes after the results.", "values": {"r²SCAN_gap_without_the_coupling_eV": 2.52, "r²SCAN_gap_with_the_coupling_eV": 2.35, "valence_top_at": "near k = (0.06, 0, −0.19)", "conduction_bottom_at": "near k = (0.04, 0.54, −0.5)", "valence_spin_splitting_meV": 0, "valence_spin_splitting_coefficient_α_eV_Å": 0, "conduction_spin_splitting_meV": 0, "conduction_spin_splitting_coefficient_α_eV_Å": 0}, "structure": {"cell": {"a": 12.634, "b": 5.457, "c": 7.004, "beta": 103.1}, "sites": [["Ba", "4i", 0.3382, 0, 0.2942], ["U", "2a", 0, 0, 0], ["P", "4i", 0.3518, 0, 0.7758], ["O", "4i", 0.0302, 0, 0.7625], ["O", "4i", 0.244, 0, 0.6264], ["O", "4i", 0.4486, 0, 0.6811], ["O", "8j", 0.1425, 0.2733, 0.0845]], "relaxed_in": "r²SCAN", "starting_structure": "a measured one from the Crystallography Open Database"}, "ground_state": {"method": "r²SCAN", "program": "dft", "energy_above_hull_meV_per_atom": 6, "magnetic_order": "none"}, "notes_on_the_results": {"notes": ["Without the coupling, the conduction edge at the zone-boundary point k = (1, 0, −0.5) has three levels within 308 meV. With it, the second pair of levels there lies 191 meV higher than the first, and the third 822 meV higher. The closest fit to one threefold level has a split-off energy of 694 meV, with the reverse of the coupling's sign in p orbitals. That doesn't count as a value, since they may be unrelated f levels of U.", "Without the coupling, the valence edge isn't a threefold level that lies clear of the other bands, so it gets no split-off energy.", "The remaining notes are on the crystal's structure and ground state.", "The crystal lies 6 meV per atom above another structure of this formula, a measured one (COD 4340351) in space group P-1."]}, "run_times": {"this_property": ["r²SCAN+SOC single point with band energies (15 atoms, 48 k-points, with a search for the band edges over many further k-points): 3.2 min on 16 vCPUs (AMD EPYC)."]}}